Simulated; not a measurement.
{"formula": "HfSi", "space_group": "Pnma", "property": "orbital make-up of the electronic states", "method": {"name": "r²SCAN, with Löwdin's projections of the states", "program": "our DFT code", "known_error": "In our tests on 61 crystals, our DFT code and VASP agreed within 0.05 eV on a centre and 1 point on a share nine times in ten, but another choice of orbitals often changes a share by 10 to 60% of itself, and typically moves a centre by 0.1 eV, or by 0.3 for an early metal's d and 0.7 for a metal's p."}, "notes": ["Our DFT code projects the states on free atoms' orbitals, made orthogonal by Löwdin's method, and our own script averages over energy, so counts and shares are approximate.", "A shell's centre is the mean energy of the middle 80% of its filled states, over all its element's atoms, and its marks are the means around their 10% and 90% points. Its count includes its share of the bonds, so a formally empty shell has one too.", "Energies are from the Fermi level, and states are counted down to −17 eV. A shell may have gaps between its marks, so its centre is a mean and needn't be a level. Weight in a distant band can pull a mark far out, and the centre too.", "Densities of states are of both spins, and are converged to about 5%, except beside narrow peaks and in dips. Those at the Fermi level are averaged over about 0.1 eV, so beside a steep edge they take in its tail.", "The rest of the states lies in shells that aren't named, such as most elements' outer s, or in no orbital, as between the atoms. Most metals' empty p shells aren't projected on, so their neighbours' counts and shares take in part of that weight.", "These states are calculated without spin–orbit coupling, which would split Hf 5d."], "caution": "The crystal's structure or ground state is in some doubt; see the notes after the results.", "values": {"filled_shells": {"Hf 5d": {"electrons_per_atom": 3.3, "centre_eV": -2.77, "lower_mark_eV": -7.4, "upper_mark_eV": -0.7}, "Si 3p": {"electrons_per_atom": 2.9, "centre_eV": -4.17, "lower_mark_eV": -8.1, "upper_mark_eV": -1.9}}, "states_at_the_fermi_level_per_eV_per_atom": 0.19, "mean_states_per_eV_per_atom_in_ranges_from_the_fermi_level": {"−1.5 to 0 eV": 0.39, "−0.3 to 0 eV": 0.2, "0 to 0.3 eV": 0.22, "0 to 1.5 eV": 0.4}, "shares_at_the_fermi_level_percent": {"Hf 5d": 77, "Si 3p": 15, "the rest": 8}, "states_at_the_fermi_level_per_eV_per_atom_of_its_element": {"Hf 5d": 0.29, "Si 3p": 0.055}}, "structure": {"cell": {"a": 6.872, "b": 3.766, "c": 5.229}, "sites": [["Hf", "4c", 0.1751, 0.25, 0.1256], ["Si", "4c", 0.0433, 0.25, 0.6392]], "relaxed_in": "r²SCAN", "starting_structure": "a measured one from the Crystallography Open Database"}, "ground_state": {"method": "r²SCAN", "program": "our DFT code", "energy_above_hull_meV_per_atom": 0, "magnetic_order": "none"}, "notes_on_the_results": {"notes": ["Within 1.5 eV of the Fermi level the density of states, per eV and atom and averaged over about 0.1 eV, is highest (0.56) at +1.20 eV. Within 1.5 eV of the Fermi level it is lowest (0.16) at −0.05 eV.", "The remaining notes are on the crystal's structure and ground state.", "Learned potentials relaxed some other structures of this formula and put them higher, and DFT didn't calculate them, so one may still be lower."]}, "run_times": {"this_property": ["Our DFT code, r²SCAN single point with density of states (8 atoms, 350 k-points, 2,210-point k-mesh for the density of states): 34 s on 16 vCPUs (AMD EPYC)."]}}